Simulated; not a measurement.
{"material": "amorphous W₆₁Si₁₇Zr₁₃Ti₉", "nominal_atomic_percent": {"Si": 17.0, "Ti": 9.0, "W": 61.0, "Zr": 13.0}, "how_its_cells_were_made": "The learned potential PET-MAD-S 1.6 cooled 6 melts of about 100 atoms (starting temperature 3000 to 3600 K) at 33 to 40 K/ps, with its pressure corrected to DFT's, to 45% of their starting temperature, and then to 300 K in a few ps. VASP, in r²SCAN at one k-point, without spin, then relaxed each glass's atoms and volume at 0 K. So fast a quench leaves more disorder than a real glass has, and the composition may really crystallise or unmix.", "cell": "Number 1 of 6. One cell's values scatter about the glass's.", "atoms_in_the_cell": {"Si": 17, "Ti": 9, "W": 61, "Zr": 13}, "structure": {"method": "A learned potential's quench, relaxed in r²SCAN by VASP.", "cubic_cell_side_angstrom": 11.851, "positions_angstrom": {"Si": [[1.19, 0.3, 9.84], [5.35, 1.28, 3.78], [8.65, 7.81, 9.99], [3.61, 1.13, 9.61], [1.54, 5.64, 10.49], [10.36, 6.04, 1.17], [1.26, 6.33, 6.38], [11.57, 11.22, 2.83], [4.52, 3.04, 8.28], [4.53, 9.48, 0.14], [9.82, 3.05, 4.63], [6.8, 11.18, 3.31], [5.53, 5.17, 7.04], [7.62, 3.01, 11.19], [4.44, 8.0, 9.61], [0.78, 3.25, 7.43], [2.2, 7.81, 2.27]], "Ti": [[3.0, 7.59, 4.77], [10.61, 1.78, 2.46], [1.83, 0.66, 2.57], [5.66, 0.12, 6.33], [8.09, 11.21, 8.15], [2.23, 3.34, 9.57], [3.81, 5.58, 2.21], [2.4, 1.38, 0.01], [1.95, 9.85, 3.6]], "W": [[9.69, 4.21, 10.2], [0.5, 8.75, 6.06], [10.46, 9.49, 4.15], [11.19, 4.57, 3.05], [9.31, 6.03, 8.18], [0.59, 9.63, 10.6], [1.82, 5.16, 4.15], [5.06, 9.74, 4.67], [4.19, 2.33, 1.72], [6.14, 0.91, 8.95], [5.48, 7.07, 0.05], [2.6, 7.73, 11.57], [10.56, 11.5, 9.51], [7.78, 11.8, 10.93], [4.29, 7.34, 7.05], [9.17, 11.09, 1.92], [7.67, 5.78, 11.01], [9.64, 1.54, 11.79], [0.01, 5.32, 8.46], [5.99, 3.63, 3.25], [2.25, 10.26, 0.79], [10.22, 10.37, 6.74], [7.84, 10.38, 5.45], [4.41, 11.24, 2.19], [10.92, 5.33, 5.68], [9.44, 7.63, 5.73], [8.9, 1.74, 9.16], [9.3, 6.67, 3.36], [0.74, 11.4, 5.33], [10.02, 3.49, 7.35], [3.07, 10.08, 6.4], [8.11, 8.62, 7.64], [10.65, 8.71, 8.63], [3.44, 3.09, 4.27], [9.52, 9.84, 11.25], [4.79, 8.3, 2.49], [5.58, 2.77, 5.97], [6.49, 7.59, 5.32], [6.6, 6.19, 2.68], [8.16, 1.69, 6.61], [1.09, 5.91, 1.27], [3.32, 0.34, 4.72], [7.81, 1.59, 4.1], [6.84, 9.97, 1.07], [4.99, 0.09, 11.5], [1.71, 3.29, 2.21], [3.03, 4.3, 0.11], [5.9, 4.42, 0.65], [0.23, 7.22, 3.95], [11.75, 0.0, 0.34], [5.62, 9.54, 7.38], [7.8, 8.8, 3.33], [11.58, 2.33, 9.63], [8.44, 7.78, 0.77], [10.11, 0.39, 4.77], [6.56, 6.85, 8.67], [4.96, 2.72, 10.82], [4.84, 5.52, 4.7], [11.24, 1.02, 7.32], [3.03, 4.6, 6.76], [0.9, 10.53, 7.95]], "Zr": [[11.38, 8.73, 1.48], [11.67, 3.63, 0.2], [11.12, 6.97, 10.73], [4.36, 5.38, 9.69], [6.9, 1.34, 1.46], [3.39, 10.44, 9.51], [8.64, 3.98, 1.81], [2.61, 1.26, 7.18], [7.83, 4.78, 5.38], [1.85, 7.72, 8.63], [6.54, 9.54, 10.13], [0.64, 2.44, 4.89], [7.17, 3.85, 8.59]]}}, "density": {"method": "The volume that VASP's r²SCAN gave after the learned potential's quench.", "known_error": "Against 31 measured amorphous metals it was 3% high on average, and its root-mean-square error in a change was 9%.", "g_per_cm3": 13.3}, "resistivity": {"method": "Calculated by the Kubo–Greenwood formula, in r²SCAN without spin, by our plane-wave PAW DFT code, at 500 eV on a shifted 3×3×3 mesh. The formula's delta function is broadened to a half-width of 0.1 eV at 1/e of its height. The conductivity is averaged over the axes. The structure is VASP's relaxed one, with no thermal motion, so the temperature enters only by the Fermi function. Spin–orbit coupling, localisation beyond the cell, and a real sample's impurities, voids and surfaces are left out.", "known_error": "It narrowly missed our bar on 93 measured amorphous metals with under 40% of Mn, Fe and Co. It was about 10% low on average, and the root-mean-square error of the logarithm was 26% (32% among films), against 53% for one constant. By a split made afterwards, the 71 that are based on transition metals give 21% against 28%, with 83% of clearly different pairs in the right order, where our bar is 85%. All ten that measure over 300 µΩ cm came out at 0.4 to 0.7 of that. Only one of the 93 held nitrogen, and none was a boride or phosphide of an early transition metal.", "cautions": ["Some of these results are doubtful; see the notes after them."], "at_300_k_microohm_cm": 180.0, "at_other_broadenings_microohm_cm": {"0.05 eV": 193.0, "0.2 eV": 173.0, "0.4 eV": 164.0}, "notes_on_the_results": {"cautions": ["In this cell, the program found no broadening at which the conductivity is level at 300 K.", "Among the checked alloys that were calculated at 100 to 200 µΩ cm, one constant did as well as this method (22%), so a small difference from another such alloy may not be real."]}}, "density_of_states": {"method": "Our sums over the same levels, in r²SCAN without spin, by our plane-wave PAW DFT code, each broadened by exp(−x²/s²) with s = 0.15 eV, and counting both spins.", "known_error": "It wasn't checked against measurements. A measured Sommerfeld coefficient is larger than the bare one, by the electrons' coupling to vibrations and spins.", "at_the_fermi_level_per_ev_and_atom": 0.65}, "run_times": ["r²SCAN ground state and Kubo–Greenwood sums in our DFT code (100 atoms): 323 s on 16 vCPUs (AMD EPYC)."]}